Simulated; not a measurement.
{"formula": "PtSnSe4", "space_group": "P2/m", "property": "effective masses", "method": {"name": "r²SCAN+rVV10 without spin–orbit coupling or phonons, as the bare bands' conductivity masses, averaged over each edge's carriers at 300 K", "program": "The DFT code and BoltzTraP2 26.3.1", "known_error": "In our tests against HSE06 with spin–orbit coupling, r²SCAN's mean masses were 8% off for the electrons of 12 semiconductors and 13% off for the holes of nine, which were mostly too light."}, "notes": ["The layers lie in the ab plane.", "A carrier's mass is the harmonic mean over directions.", "The distance to the next band is the least at one k-point, among the states within 0.1 eV of the edge.", "Coordinates of k are in the reciprocal axes of the conventional cell."], "caution": "The crystal's structure or ground state is in some doubt; see the notes after the results.", "structure": {"cell": {"a": 6.519, "b": 3.78, "c": 5.784, "beta": 91.2}, "sites": [["Pt", "1a", 0, 0, 0], ["Sn", "1e", 0.5, 0.5, 0], ["Se", "2m", 0.3171, 0, 0.2601], ["Se", "2n", 0.1432, 0.5, 0.763]], "relaxed_in": "r²SCAN+rVV10", "starting_structure": "a calculated one from the Open Quantum Materials Database"}, "values": {"electron_mass_mₑ": 0.59, "electron_masses_by_direction_mₑ": {"at 4° from c": 0.4, "at 4° from the normal to the bc plane": 0.59, "along b": 1.1}, "electron_mass_within_layers_mₑ": 0.77, "electron_density_of_states_mass_mₑ": 2.0, "effective_density_of_conduction_states_at_300_K_per_cm3": 7.3e+19, "conduction_bottom_at": "near k = (0.2, 0.28, −0.18)", "distance_to_the_next_conduction_band_eV": 0.37, "hole_mass_mₑ": 0.46, "hole_masses_by_direction_mₑ": {"at 4° from c": 0.2, "at 4° from the normal to the bc plane": 1.1, "along b": 1.7}, "hole_mass_within_layers_mₑ": 1.3, "hole_density_of_states_mass_mₑ": 0.85, "effective_density_of_valence_states_at_300_K_per_cm3": 2e+19, "valence_top_at": "Γ", "distance_to_the_next_valence_band_eV": 0.3}, "ground_state": {"method": "r²SCAN+rVV10", "program": "dft", "energy_above_hull_meV_per_atom": 13, "magnetic_order": "none"}, "notes_on_the_results": {"notes": ["The remaining notes are on the crystal's structure and ground state.", "The crystal's relaxation moved far from the starting structure.", "The crystal lies 13 meV per atom above another structure of this formula, one from our own calculations in space group P-1.", "At its size, the gap in r²SCAN+rVV10 is typically 20 to 40% too narrow, by our tests, and can be under half the real one."]}, "run_times": {"this_property": ["r²SCAN+rVV10 single point with band energies, 2 runs (6 atoms, 168 k-points): 9 s (bands at 1 k-point) and 15 s (bands at 109 k-points) on 4 vCPUs (AMD EPYC).", "r²SCAN+rVV10 single point with band energies, 4 runs (6 atoms, 168 k-points): from 8 s to 10 s (both of those: bands at 320 k-points) on 16 vCPUs (AMD EPYC), summing to 37 s.", "BoltzTraP2, band interpolation and Boltzmann transport (6 atoms, 4 bands, 613 irreducible k-points): 8 s on 4 vCPUs (AMD EPYC).", "Together these used 12 vCPU-minutes."]}}